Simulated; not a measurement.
{"formula": "AlVSbO6", "space_group": "P4_2nm", "property": "Bader charges", "method": {"name": "r²SCAN+U (U = 1 eV on V), with Bader's analysis of the density", "program": "our DFT code", "known_error": "In our tests on over 100 crystals, our DFT code's and VASP's mean charges of an element differed by 0.01 e in the median, and by about 0.3 e at most, in perchlorates, where our DFT code's match a calculation with all the electrons."}, "notes": ["A Bader charge is not an oxidation state: in a salt it's usually smaller, and in an alloy it also counts how the atoms share the space.", "Our own script averages the atoms' charges, and gives any maximum of the density on a bond between two like atoms of a non-metal or metalloid to those atoms.", "The values leave out spin–orbit coupling.", "The remaining notes are on the crystal's structure and ground state.", "r²SCAN+U can choose the wrong magnetic order, or give one to a crystal that really has none.", "A U can give moments to a compound with one d electron that really has none, as it does the metal SrVO₃, and VO₂, whose ions really pair."], "values": {"mean_charges_e": {"Al": 2.6, "V": 2.27, "Sb": 3.1, "O": -1.33}, "mean_basin_volumes_Å3": {"Al": 3.2, "V": 6.8, "Sb": 8.8, "O": 11.9}}, "structure": {"cell": {"a": 4.498, "c": 8.955}, "sites": [["Al", "2a", 0, 0, 0], ["V", "2a", 0, 0, 0.3317], ["Sb", "2a", 0, 0, 0.6652], ["O", "4c", 0.1896, 0.1896, 0.1627], ["O", "4c", 0.1985, 0.1985, 0.8369], ["O", "4c", 0.2003, 0.2003, 0.4958]], "relaxed_in": "r²SCAN+U (U = 1 eV on V)", "starting_structure": "a guess, made by putting other elements into another crystal's structure, and relaxing or resizing it with learned potentials"}, "ground_state": {"method": "r²SCAN+U", "program": "our DFT code", "energy_above_hull_meV_per_atom": 0, "magnetic_order": "antiferromagnetic"}, "run_times": {"this_property": ["Our DFT code, r²SCAN+U single point with Bader charges (18 atoms, 216 k-points, spin-polarised): 30 s on 16 vCPUs (AMD EPYC)."]}}